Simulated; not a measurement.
{"material": "ScNiSi on O-terminated diamond(001)", "family": "contacts to diamond", "design": {"semiconductor": "diamond", "face": "(001)", "contact": "ScNiSi", "termination": "O"}, "name": "ScNiSi on O-terminated diamond(001)", "semiconductor": "diamond", "semiconductor_face": "(001)", "contact": "ScNiSi", "contact_structure": "relaxed from COD 1523283", "contact_space_group": "Pnma", "spin": "none, so any magnetic order is left out", "terminating_element": "O", "segregated_element": null, "method": "Periodic cells of alternating semiconductor and contact, each with two interfaces and its own orientation of the contact, which takes the strain. The learned potential PET-MAD chose each cell's endings and arrangement. Our DFT code then relaxed all but the semiconductor's middle in r²SCAN (PAW, 480 eV). A barrier joins r²SCAN's Fermi level to the bulk's HSE06 band edges through the electrostatic potential in that middle, with spin–orbit coupling in the valence edge. It and the interface energy are means of the cell's two interfaces. The interface energy is against the bulk semiconductor and the strained contact, whose strain energy is the learned potential's, at the chemical potentials given, which are in the middle of any range that is left free, and against the pure element for any added atoms. That with no reservoir has each cell at the potentials that favour it least, of those that the two crystals allow. A relaxation has settled once its forces are under 0.12 eV/Å and the next step promises under 0.03 eV, or once they are under 0.35 eV/Å and two steps have gained under 0.03 eV.", "check_against_measurements": {"summary": "This method failed its comparison with measurements on such contacts. Against published hole barriers of 38 contacts on bare or terminated diamond, it was 0.62 eV off (root mean square), and 0.31 eV too high on average. The difference between two contacts or terminations was 0.66 eV off, which ties with the 0.67 eV of predicting none. Compounds and interface energies are unchecked. That comparison came before terminated faces were made to keep their order, and a rerun of most of those cases was no better. The calculated gap is 5.30 eV, against a measured 5.47 (as quoted by Baumann and Nemanich, Journal of Applied Physics 83, 2072, 1998). So these values are this method's, and aren't known to be a real contact's.", "properties": {}}, "notes": ["with one cell, the barrier is that of the arrangement found, and another search could give a different one", "the interface energy includes the added atoms' binding, against their own gas or crystal, so it can be negative", "every interface is clean and at 0 K; the search lets the outer 3 to 4 Å of each crystal mix, which for a reactive metal can take up most or all of the contact, as that may be only 11 Å thick", "the search is short and can miss the lowest arrangement, and the barriers have no image lowering or band bending", "the k-mesh is shifted to leave out the zone's centre, so states at a band's very edge aren't sampled; a negative barrier means that the Fermi level lies in the band, and its size is rough", "VASP supplied the band edges' small steps from the k-mesh to the true extrema, and the spin–orbit shift", "each face has one terminating atom for each of its outer atoms, and the search favoured arrangements that keep that layer on it under the contact"], "electron_barrier_eV": 3.89, "hole_barrier_eV": 1.4, "hse06_band_gap_eV": 5.3, "interface_energy_J_per_m2": -6.0, "interface_energy_with_no_reservoir_J_per_m2": -5.41, "values_are": "means over the cells", "cells_without_a_result": 0, "barrier_standard_error_eV": 0.52, "barrier_standard_error_is": "from the 0.52 eV by which such a contact's cells usually scatter", "chemical_potentials_against_the_elements_eV": {"C": 0.0, "Sc": -0.92, "Ni": -0.92, "Si": -0.92}, "cells": [{"contact_face": "(110)", "contact_strains_percent": [3.1, -5.7], "area_angstrom2": 50.7, "formula": "C136Ni14O16Sc16Si14", "electron_barrier_eV": 3.89, "hole_barrier_eV": 1.4, "interface_energy_J_per_m2": -6.0, "k_mesh": [4, 4, 1], "largest_force_eV_per_angstrom": 0.172, "relaxation_settled": true, "thickest_mixed_layer_angstrom": 0.0, "contact_atoms": 44, "contact_atoms_over_3.6_angstrom_from_the_semiconductors": 36, "structure_from_the_learned_potential": {"lattice_angstrom": [[5.035, 5.035, 0.0], [-5.035, 5.035, 0.0], [1.089, -3.077, 31.181]], "species": ["Ni", "Ni", "Si", "Si", "Ni", "Si", "Ni", "Si", "Sc", "Sc", "Sc", "Sc", "O", "O", "O", "O", "O", "O", "O", "O", "C", "C", "C", "C", "C", "C", "C", "C", "C", "C", "C", "C", "C", "C", "C", "C", "C", "C", "C", "C", "C", "C", "C", "C", "C", "C", "C", "C", "C", "C", "C", "C", "C", "C", "C", "C", "C", "C", "C", "C", "C", "C", "C", "C", "C", "C", "C", "C", "C", "C", "C", "C", "C", "C", "C", "C", "C", "C", "C", "C", "C", "C", "C", "C", "C", "C", "C", "C", "C", "C", "C", "C", "C", "C", "C", "C", "C", "C", "C", "C", "C", "C", "C", "C", "C", "C", "C", "C", "C", "C", "C", "C", "C", "C", "C", "C", "C", "C", "C", "C", "C", "C", "C", "C", "C", "C", "C", "C", "C", "C", "C", "C", "C", "C", "C", "C", "C", "C", "C", "C", "C", "C", "C", "C", "C", "C", "C", "C", "C", "C", "C", "C", "C", "C", "C", "C", "O", "O", "O", "O", "O", "O", "O", "O", "Sc", "Sc", "Sc", "Sc", "Ni", "Si", "Si", "Ni", "Si", "Si", "Ni", "Ni", "Sc", "Sc", "Ni", "Si", "Si", "Ni", "Sc", "Sc", "Ni", "Si", "Si", "Ni", "Sc", "Sc", "Ni", "Si", "Si", "Ni", "Sc", "Sc"], "cartesian_positions_angstrom": [[-2.361, 5.44, -12.282], [-1.046, 1.815, -12.222], [-1.088, 7.337, -11.979], [2.224, 5.484, -11.979], [0.046, 5.425, -11.892], [-4.41, 5.549, -11.616], [3.909, 4.316, -11.232], [-1.286, 3.746, -11.186], [1.266, 3.836, -9.488], [1.214, 8.809, -9.448], [-1.261, 6.263, -9.304], [-1.245, 1.266, -9.283], [2.486, 2.531, -8.394], [0.048, 2.533, -8.384], [-2.58, 5.026, -8.38], [2.467, 5.041, -8.37], [2.473, 7.556, -8.376], [0.021, 5.018, -8.356], [0.012, 7.542, -8.366], [0.015, 10.056, -8.34], [2.091, 2.516, -7.069], [0.444, 2.516, -7.065], [0.437, 5.038, -7.047], [2.085, 5.038, -7.048], [-2.956, 5.039, -7.053], [2.084, 7.547, -7.057], [0.429, 7.546, -7.053], [-4.606, 5.037, -7.035], [-2.594, 6.297, -6.241], [2.436, 3.774, -6.24], [0.086, 3.775, -6.235], [-2.602, 3.776, -6.235], [2.442, 6.292, -6.234], [0.081, 6.291, -6.231], [0.084, 1.265, -6.232], [0.08, 8.806, -6.224], [3.772, 3.774, -5.417], [-1.26, 3.774, -5.422], [-1.255, 1.259, -5.415], [-1.255, 6.296, -5.418], [1.263, 3.774, -5.265], [1.263, 1.264, -5.267], [1.261, 6.296, -5.258], [-3.775, 3.777, -5.262], [-1.26, 2.519, -4.493], [3.776, 5.037, -4.492], [-1.263, 7.551, -4.492], [-1.263, 5.038, -4.497], [1.259, 5.03, -4.403], [1.261, 7.558, -4.405], [-3.774, 5.039, -4.409], [1.261, 2.52, -4.408], [0.0, 0.0, -3.561], [0.0, 2.518, -3.561], [-2.518, 2.518, -3.561], [-2.518, 5.036, -3.561], [2.518, 2.518, -3.561], [2.518, 5.036, -3.561], [0.0, 5.036, -3.561], [0.0, 7.553, -3.561], [0.0, 1.259, -2.67], [0.0, 3.777, -2.67], [-2.518, 3.777, -2.67], [-2.518, 6.294, -2.67], [2.518, 3.777, -2.67], [2.518, 6.294, -2.67], [0.0, 6.294, -2.67], [0.0, 8.812, -2.67], [-3.777, 3.777, -1.78], [1.259, 1.259, -1.78], [-1.259, 1.259, -1.78], [-1.259, 3.777, -1.78], [-1.259, 6.294, -1.78], [3.777, 3.777, -1.78], [1.259, 3.777, -1.78], [1.259, 6.294, -1.78], [-3.777, 5.036, -0.89], [1.259, 2.518, -0.89], [-1.259, 2.518, -0.89], [-1.259, 5.036, -0.89], [-1.259, 7.553, -0.89], [3.777, 5.036, -0.89], [1.259, 5.036, -0.89], [1.259, 7.553, -0.89], [-2.518, 2.518, 0.0], [-2.518, 5.036, 0.0], [0.0, 0.0, 0.0], [0.0, 2.518, 0.0], [0.0, 5.036, 0.0], [0.0, 7.553, 0.0], [2.518, 2.518, 0.0], [2.518, 5.036, 0.0], [-2.518, 3.777, 0.89], [-2.518, 6.294, 0.89], [0.0, 1.259, 0.89], [0.0, 3.777, 0.89], [0.0, 6.294, 0.89], [0.0, 8.812, 0.89], [2.518, 3.777, 0.89], [2.518, 6.294, 0.89], [-1.259, 1.259, 1.78], [-1.259, 3.777, 1.78], [-3.777, 3.777, 1.78], [1.259, 1.259, 1.78], [1.259, 3.777, 1.78], [1.259, 6.294, 1.78], [-1.259, 6.294, 1.78], [3.777, 3.777, 1.78], [-1.259, 2.518, 2.67], [-1.259, 5.036, 2.67], [-3.777, 5.036, 2.67], [1.259, 2.518, 2.67], [1.259, 5.036, 2.67], [1.259, 7.553, 2.67], [-1.259, 7.553, 2.67], [3.777, 5.036, 2.67], [0.0, 0.0, 3.561], [0.0, 2.518, 3.561], [-2.518, 2.518, 3.561], [-2.518, 5.036, 3.561], [2.518, 2.518, 3.561], [2.518, 5.036, 3.561], [0.0, 5.036, 3.561], [0.0, 7.553, 3.561], [2.512, 6.295, 4.41], [0.01, 1.257, 4.413], [-2.512, 6.295, 4.405], [-0.004, 6.296, 4.411], [2.519, 3.778, 4.491], [0.008, 8.812, 4.496], [-2.514, 3.778, 4.495], [0.002, 3.775, 4.494], [-1.261, 1.26, 5.251], [-1.259, 6.295, 5.272], [1.27, 1.26, 5.265], [1.253, 6.291, 5.267], [-3.771, 3.777, 5.425], [3.779, 3.791, 5.422], [1.262, 3.782, 5.428], [-1.256, 3.771, 5.421], [-1.262, 2.427, 6.234], [1.271, 2.439, 6.24], [-3.769, 5.115, 6.241], [-1.261, 7.483, 6.234], [1.255, 7.473, 6.241], [3.773, 5.132, 6.249], [-1.257, 5.112, 6.246], [1.256, 5.119, 6.253], [-2.503, 7.121, 7.058], [-0.0, 2.09, 7.039], [-0.012, 7.127, 7.052], [0.001, 0.435, 7.058], [2.521, 7.124, 7.063], [-2.51, 5.468, 7.064], [-0.005, 5.476, 7.068], [2.515, 5.467, 7.078], [0.023, 2.513, 8.341], [0.012, 7.548, 8.362], [-2.514, 7.522, 8.375], [2.52, 7.531, 8.38], [-2.521, 5.071, 8.379], [-0.015, 0.041, 8.381], [0.009, 5.102, 8.394], [2.505, 5.07, 8.402], [-1.231, 3.779, 9.268], [-1.267, 8.787, 9.323], [1.242, 1.266, 9.458], [1.255, 6.339, 9.487], [1.001, 3.417, 11.251], [-3.856, 3.949, 11.238], [-0.75, 2.171, 11.613], [-0.158, 7.319, 11.966], [-2.35, 7.306, 12.049], [0.967, 5.401, 12.096], [-4.108, 5.911, 12.28], [2.252, 7.299, 12.353], [3.468, 4.797, 12.92], [-1.536, 4.805, 12.968], [0.938, 3.531, 13.683], [0.821, 8.779, 13.645], [-1.138, 2.332, 14.075], [-1.343, 7.471, 14.144], [1.158, 6.221, 14.727], [-3.816, 6.199, 14.912], [-2.61, 3.724, 15.365], [2.351, 3.874, 15.442], [-1.365, 5.806, 15.78], [3.61, 5.947, 15.847], [-0.233, 8.507, 16.332], [-0.172, 3.454, 16.516], [-2.716, 7.251, 17.089], [2.152, 7.345, 17.132], [0.151, 0.898, 17.589], [0.071, 6.118, 17.526], [2.492, 4.869, 18.206], [-2.473, 4.892, 18.265]]}, "structure_relaxed_in_r2scan": {"lattice_angstrom": [[5.035, 5.035, 0.0], [-5.035, 5.035, 0.0], [1.14, -2.79, 31.17]], "species": ["Ni", "Ni", "Si", "Si", "Ni", "Si", "Ni", "Si", "Sc", "Sc", "Sc", "Sc", "O", "O", "O", "O", "O", "O", "O", "O", "C", "C", "C", "C", "C", "C", "C", "C", "C", "C", "C", "C", "C", "C", "C", "C", "C", "C", "C", "C", "C", "C", "C", "C", "C", "C", "C", "C", "C", "C", "C", "C", "C", "C", "C", "C", "C", "C", "C", "C", "C", "C", "C", "C", "C", "C", "C", "C", "C", "C", "C", "C", "C", "C", "C", "C", "C", "C", "C", "C", "C", "C", "C", "C", "C", "C", "C", "C", "C", "C", "C", "C", "C", "C", "C", "C", "C", "C", "C", "C", "C", "C", "C", "C", "C", "C", "C", "C", "C", "C", "C", "C", "C", "C", "C", "C", "C", "C", "C", "C", "C", "C", "C", "C", "C", "C", "C", "C", "C", "C", "C", "C", "C", "C", "C", "C", "C", "C", "C", "C", "C", "C", "C", "C", "C", "C", "C", "C", "C", "C", "C", "C", "C", "C", "C", "C", "O", "O", "O", "O", "O", "O", "O", "O", "Sc", "Sc", "Sc", "Sc", "Ni", "Si", "Si", "Ni", "Si", "Si", "Ni", "Ni", "Sc", "Sc", "Ni", "Si", "Si", "Ni", "Sc", "Sc", "Ni", "Si", "Si", "Ni", "Sc", "Sc", "Ni", "Si", "Si", "Ni", "Sc", "Sc"], "cartesian_positions_angstrom": [[-2.465, 5.224, -12.26], [-1.19, 1.626, -12.204], [-1.182, 7.123, -11.986], [2.149, 5.26, -12.046], [-0.028, 5.22, -12.032], [-4.6, 5.237, -11.801], [3.749, 4.078, -11.164], [-1.316, 3.591, -11.158], [1.274, 3.826, -9.496], [1.25, 8.832, -9.468], [-1.257, 6.288, -9.297], [-1.258, 1.259, -9.294], [2.484, 2.526, -8.394], [0.048, 2.526, -8.396], [-2.556, 5.032, -8.381], [2.48, 5.039, -8.373], [2.482, 7.554, -8.378], [0.036, 5.033, -8.377], [0.032, 7.554, -8.384], [0.032, 10.069, -8.369], [2.086, 2.514, -7.071], [0.438, 2.515, -7.072], [0.435, 5.038, -7.057], [2.082, 5.041, -7.055], [-2.952, 5.037, -7.059], [2.082, 7.548, -7.062], [0.435, 7.549, -7.064], [-4.6, 5.04, -7.054], [-2.596, 6.294, -6.246], [2.441, 3.776, -6.245], [0.075, 3.775, -6.244], [-2.595, 3.775, -6.243], [2.44, 6.296, -6.24], [0.077, 6.296, -6.241], [0.078, 1.261, -6.244], [0.078, 8.811, -6.24], [3.777, 3.776, -5.428], [-1.261, 3.777, -5.426], [-1.259, 1.26, -5.422], [-1.26, 6.296, -5.426], [1.259, 3.772, -5.266], [1.259, 1.259, -5.264], [1.259, 6.292, -5.262], [-3.776, 3.773, -5.262], [-1.259, 2.519, -4.497], [3.776, 5.033, -4.497], [-1.259, 7.554, -4.498], [-1.259, 5.037, -4.498], [1.258, 5.032, -4.409], [1.259, 7.55, -4.407], [-3.776, 5.034, -4.409], [1.259, 2.516, -4.41], [0.0, 0.0, -3.561], [0.0, 2.518, -3.561], [-2.518, 2.518, -3.561], [-2.518, 5.036, -3.561], [2.518, 2.518, -3.561], [2.518, 5.036, -3.561], [0.0, 5.036, -3.561], [0.0, 7.553, -3.561], [0.0, 1.259, -2.67], [0.0, 3.777, -2.67], [-2.518, 3.777, -2.67], [-2.518, 6.294, -2.67], [2.518, 3.777, -2.67], [2.518, 6.294, -2.67], [0.0, 6.294, -2.67], [0.0, 8.812, -2.67], [-3.777, 3.777, -1.78], [1.259, 1.259, -1.78], [-1.259, 1.259, -1.78], [-1.259, 3.777, -1.78], [-1.259, 6.294, -1.78], [3.777, 3.777, -1.78], [1.259, 3.777, -1.78], [1.259, 6.294, -1.78], [-3.777, 5.036, -0.89], [1.259, 2.518, -0.89], [-1.259, 2.518, -0.89], [-1.259, 5.036, -0.89], [-1.259, 7.553, -0.89], [3.777, 5.036, -0.89], [1.259, 5.036, -0.89], [1.259, 7.553, -0.89], [-2.518, 2.518, 0.0], [-2.518, 5.036, 0.0], [0.0, 0.0, 0.0], [0.0, 2.518, 0.0], [0.0, 5.036, 0.0], [0.0, 7.553, 0.0], [2.518, 2.518, 0.0], [2.518, 5.036, 0.0], [-2.518, 3.777, 0.89], [-2.518, 6.294, 0.89], [0.0, 1.259, 0.89], [0.0, 3.777, 0.89], [0.0, 6.294, 0.89], [0.0, 8.812, 0.89], [2.518, 3.777, 0.89], [2.518, 6.294, 0.89], [-1.259, 1.259, 1.78], [-1.259, 3.777, 1.78], [-3.777, 3.777, 1.78], [1.259, 1.259, 1.78], [1.259, 3.777, 1.78], [1.259, 6.294, 1.78], [-1.259, 6.294, 1.78], [3.777, 3.777, 1.78], [-1.259, 2.518, 2.67], [-1.259, 5.036, 2.67], [-3.777, 5.036, 2.67], [1.259, 2.518, 2.67], [1.259, 5.036, 2.67], [1.259, 7.553, 2.67], [-1.259, 7.553, 2.67], [3.777, 5.036, 2.67], [0.0, 0.0, 3.561], [0.0, 2.518, 3.561], [-2.518, 2.518, 3.561], [-2.518, 5.036, 3.561], [2.518, 2.518, 3.561], [2.518, 5.036, 3.561], [0.0, 5.036, 3.561], [0.0, 7.553, 3.561], [2.516, 6.294, 4.409], [0.001, 1.258, 4.407], [-2.519, 6.293, 4.409], [0.001, 6.293, 4.408], [2.521, 3.778, 4.499], [0.0, 8.813, 4.499], [-2.518, 3.778, 4.499], [0.002, 3.778, 4.498], [-1.26, 1.259, 5.26], [-1.258, 6.294, 5.26], [1.258, 1.258, 5.263], [1.259, 6.294, 5.265], [-3.776, 3.777, 5.428], [3.778, 3.781, 5.428], [1.261, 3.779, 5.426], [-1.258, 3.777, 5.424], [-1.258, 2.439, 6.236], [1.258, 2.442, 6.234], [-3.775, 5.114, 6.246], [-1.258, 7.476, 6.234], [1.261, 7.477, 6.24], [3.777, 5.119, 6.249], [-1.256, 5.115, 6.245], [1.26, 5.115, 6.251], [-2.513, 7.125, 7.05], [-0.004, 2.088, 7.05], [-0.004, 7.127, 7.056], [-0.004, 0.436, 7.068], [2.523, 7.125, 7.062], [-2.511, 5.477, 7.063], [-0.003, 5.479, 7.068], [2.522, 5.475, 7.077], [0.003, 2.51, 8.357], [0.001, 7.546, 8.37], [-2.517, 7.543, 8.361], [2.519, 7.547, 8.376], [-2.513, 5.089, 8.386], [-0.013, 0.045, 8.392], [0.003, 5.092, 8.395], [2.516, 5.087, 8.406], [-1.244, 3.779, 9.293], [-1.271, 8.786, 9.322], [1.253, 1.29, 9.458], [1.254, 6.34, 9.474], [1.193, 3.544, 11.154], [-3.808, 4.013, 11.206], [-0.542, 2.375, 11.752], [-0.063, 7.389, 12.031], [-2.245, 7.375, 12.022], [1.079, 5.482, 12.09], [-3.961, 5.986, 12.287], [2.369, 7.389, 12.305], [3.592, 4.874, 12.874], [-1.442, 4.882, 12.976], [0.996, 3.496, 13.591], [0.941, 8.836, 13.625], [-1.121, 2.414, 14.121], [-1.357, 7.535, 14.21], [1.167, 6.295, 14.681], [-3.793, 6.23, 14.902], [-2.561, 3.797, 15.353], [2.363, 4.0, 15.392], [-1.309, 5.811, 15.783], [3.635, 6.007, 15.818], [-0.2, 8.583, 16.328], [-0.1, 3.511, 16.542], [-2.622, 7.312, 16.961], [2.217, 7.395, 17.041], [0.084, 0.957, 17.585], [0.075, 6.263, 17.57], [2.459, 4.94, 18.188], [-2.522, 4.947, 18.26]]}}], "notes_on_the_results": {"notes": ["the search could add or remove atoms at the chemical potentials given, as if from a reservoir, and the interface energy includes what that gained; had the two crystals been their only source, with pure elements left over, the same cells would give −5.41 J/m², or less if those elements reacted in turn"]}, "run_times": ["structure search with the learned potential PET-MAD, 3 runs (196 to 250 atoms): 2,077 to 2,499 s each on 16 vCPUs (AMD EPYC).", "r²SCAN relaxation in our DFT code (196 atoms): 416 s on 16 vCPUs (Intel Xeon).", "r²SCAN single point in our DFT code (196 atoms): 571 s on 16 vCPUs (AMD EPYC)."]}